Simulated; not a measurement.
{"formula": "InAs", "space_group": "F-43m", "property": "the optical frequencies, with the atoms that move in each", "method": {"name": "lattice dynamics at Γ, starting from the crystal as relaxed in AM05", "program": "VASP 6.6.1", "run_in": "AM05", "as_run": ["VASP calculated the vibrations at Γ from displacements in AM05, for the relaxed crystal."], "in_general": "The harmonic frequencies at the zone centre of the primitive cell are calculated in the ground state's own method and magnetic order, for a metal or an insulator. They leave out the longitudinal shift, anharmonicity and the rest of the zone, so they can't show that a crystal is stable. Against 15 or more crystals' measurements, r²SCAN's and HSE06's highest frequency was typically 2 or 3% off, more if soft. Our DFT code gives the force constants, or VASP the forces on displaced atoms, from which our own scripts take them. The scripts impose the crystal's symmetry and the acoustic sum rule, and find the modes."}, "notes": ["VASP calculated the vibrations at Γ from displacements in AM05, for the relaxed crystal."], "values": {"lowest_optical_vibration_at_Γ_in_cm⁻¹": 207, "highest_vibration_at_Γ_without_the_longitudinal_shift_in_cm⁻¹": 207}, "structure": {"cell": {"a": 6.1}, "sites": [["In", "4a", 0, 0, 0], ["As", "4c", 0.25, 0.25, 0.25]], "relaxed_in": "AM05", "starting_structure": "a measured one from the Crystallography Open Database"}, "notes_on_the_results": {"notes": ["Optical vibrations at Γ in cm⁻¹: 207 (×3). Its kinetic energy is 61% As and 39% In.", "Each element's frequency in cm⁻¹, if one of its atoms moved in every primitive cell, all in step, with the other atoms held, as a root mean square over sites and directions: In 130 and As 161. The root mean square of all the frequencies at Γ, with the three acoustic ones as zero, is 146 cm⁻¹."]}, "run_times": {"this_calculation": ["VASP, AM05 forces in one displaced cell for Γ phonons, 2 runs (2 atoms, 15×15×15 k-mesh): 55 to 78 s each on 16 vCPUs (AMD EPYC)."]}}